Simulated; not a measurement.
{"formula": "CsVO2(SeO3)", "space_group": "P2_1", "property": "surface energy and band edges", "of": {"face": "(1 0 0)", "terminations": ["O, with O at 0.15 Å and Se at 0.97 Å beneath it as cut", "O, with O at 1.13 Å beneath it as cut"]}, "method": {"name": "r²SCAN on a slab, with HSE06 for the band edges that are marked so", "program": "dft", "known_error": "In our tests on ten faces, ionisation energies were on average 0.4 eV off in HSE06 and 0.8 in r²SCAN, and up to 1.1 and 1.7 too low (MgO), and seven faces' affinities 0.3 and 0.4 eV off on average, and up to 0.9 and 1.2; the surface energy is untested."}, "notes": ["The band edges are the crystal's own, and leave out the face's states in the gap, which either side may hold.", "The cut isn't flat, but goes round some atoms.", "The cut breaks 12.0 Cs–O (3.08 to 3.76 Å) and 2.7 V–O (1.96 Å) bonds per nm², for the two new faces together.", "The slab's two sides differ, so its energy and stress are their means, and any pair of numbers is in the order of the terminations.", "The slab is bare and stoichiometric. A learned potential (PET-OMat) chose its cut and starting positions, from which r²SCAN relaxed it, with its middle held. A reconstruction may have been missed.", "The remaining notes are on the crystal's structure and ground state.", "In a chromate or an alkali metal's vanadate, the gap in r²SCAN can be too wide, as four were by 15 to 23% in our tests."], "caution": "Some of these results are doubtful; see the notes after them.", "values": {"mean_surface_energy_J_per_m2": 0.24, "ionisation_energy_eV": [6.94, 7.35], "electron_affinity_eV": [3.58, 3.98], "ionisation_energy_hse06_eV": [7.57, 7.98], "electron_affinity_hse06_eV": [3.07, 3.48], "filled_surface_states_above_valence_top_eV": 0.32, "mean_tensile_surface_stress_averaged_over_directions_N_per_m": 0.2, "outer_atoms_move_out_from_slab_middle_A": [{"O": -0.69}, {"O": -0.21}]}, "structure": {"cell": {"a": 7.916, "b": 7.909, "c": 9.495, "beta": 92.67}, "sites": [["Cs", "2a", 0.0924, 0, 0.1338], ["Cs", "2a", 0.3779, 0.2345, 0.6089], ["V", "2a", 0.0802, 0.5425, 0.2691], ["V", "2a", 0.4291, 0.6758, 0.7643], ["Se", "2a", 0.1191, 0.7435, 0.5533], ["Se", "2a", 0.3823, 0.4643, 0.0715], ["O", "2a", 0.0043, 0.1035, 0.5428], ["O", "2a", 0.0282, 0.3092, 0.334], ["O", "2a", 0.0668, 0.1341, 0.8275], ["O", "2a", 0.1872, 0.4048, 0.1267], ["O", "2a", 0.2233, 0.5982, 0.6616], ["O", "2a", 0.2422, 0.6715, 0.2896], ["O", "2a", 0.3301, 0.5034, 0.9002], ["O", "2a", 0.4189, 0.8626, 0.6876], ["O", "2a", 0.4224, 0.0715, 0.3083], ["O", "2a", 0.4727, 0.2658, 0.0587]], "relaxed_in": "r²SCAN", "starting_structure": "a calculated one from the Materials Project", "slab": {"atoms": 96, "thickness_A": 23.7, "surface_cell": {"a": 7.91, "b": 9.5, "gamma": 90.0}}}, "ground_state": {"method": "r²SCAN", "program": "dft", "energy_above_hull_meV_per_atom": 0, "magnetic_order": "none"}, "notes_on_the_results": {"notes": ["Relaxing moves O atoms by up to 2.8 Å, so the values are of a face that has rearranged, and may no longer end as it was cut.", "Another cut of this face gives 0.33 J/m²."]}, "run_times": {"this_property": ["The learned potential PET-OMat, first guess at the structure, which DFT may not use (32 atoms): 10 s on 4 vCPUs (AMD EPYC).", "The learned potential PET-OMat, screening and relaxations of candidate slabs, 3 runs (at most 128 atoms): from 6.6 min (1 face) to 31 min (15 faces) on 16 vCPUs (AMD EPYC), summing to 44 min.", "r²SCAN relaxation in a fixed cell, 9 runs (cell with vacuum): from 67 s (64 atoms, 6 k-points, 7 steps) to 4.1 min (64 atoms, 6 k-points, 22 steps) on 16 vCPUs (Intel Xeon), summing to 20 min.", "r²SCAN single point, 21 runs: from 12 s (32 atoms, 3×3×3 k-mesh) to 12 min (96 atoms, 42 k-points, cell with vacuum) on 16 vCPUs (Intel Xeon), summing to 39 min.", "r²SCAN single point with band energies, 4 runs (96 atoms, 9 k-points, cell with vacuum): from 2.0 min (bands at 16 k-points) to 3.9 min (bands at 17 k-points) on 16 vCPUs (Intel Xeon), summing to 12 min.", "r²SCAN single point with band energies, 2 runs (32 atoms, bands at 1 k-point): 21 s (8 k-points) and 28 s (12 k-points) on 4 vCPUs (Intel Xeon).", "HSE06 single point with band energies (32 atoms, 8 k-points, bands at 2 k-points): 40 s on 16 vCPUs (Intel Xeon).", "HSE06 single point, 4 runs (64 atoms, 4 k-points, cell with vacuum): 2.2 to 3.4 min each on 16 vCPUs (Intel Xeon), summing to 11 min.", "Together these used 34 vCPU-hours.", "These runs were for 6 cuts of its faces together."]}}